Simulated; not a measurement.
{"formula": "Sb2Se3", "space_group": "Pnma", "property": "effective masses", "method": {"name": "r²SCAN+rVV10 without spin–orbit coupling or phonons, as the bare bands' conductivity masses, averaged over each edge's carriers at 300 K", "program": "The DFT code and BoltzTraP2 26.3.1", "known_error": "In our tests against HSE06 with spin–orbit coupling, r²SCAN's mean masses were 8% off for the electrons of 12 semiconductors and 13% off for the holes of nine, which were mostly too light."}, "notes": ["A carrier's mass is the harmonic mean over directions.", "The distance to the next band is the least at one k-point, among the states within 0.1 eV of the edge.", "Spin–orbit coupling on its heavy atoms can change the masses markedly.", "The remaining notes are on the crystal's structure and ground state.", "A crystal with this formula and space group has been made, but this one began from another, predicted structure, and needn't have the same arrangement of atoms.", "Without spin–orbit coupling, a narrow gap in r²SCAN+rVV10 of a compound of Sb, Te, Hg or Tl can be too wide as well as too narrow."], "caution": "The crystal's structure or ground state is in some doubt; see the notes after the results.", "structure": {"cell": {"a": 12.557, "b": 3.818, "c": 12.446}, "sites": [["Sb", "4c", 0.034, 0.25, 0.2383], ["Sb", "4c", 0.2453, 0.25, 0.442], ["Se", "4c", -0.015, 0.25, 0.6163], ["Se", "4c", 0.1109, 0.25, 0.961], ["Se", "4c", 0.2404, 0.25, 0.2336]], "relaxed_in": "r²SCAN+rVV10", "starting_structure": "a calculated one from the Materials Project"}, "values": {"electron_mass_mₑ": 0.18, "electron_masses_by_direction_mₑ": {"along b": 0.11, "along a": 0.22, "along c": 0.29}, "electron_density_of_states_mass_mₑ": 0.18, "effective_density_of_conduction_states_at_300_K_per_cm3": 1.9e+18, "conduction_bottom_at": "Γ", "distance_to_the_next_conduction_band_eV": 0.4, "hole_mass_mₑ": 0.74, "hole_masses_by_direction_mₑ": {"along b": 0.43, "along a": 0.96, "along c": 1.5}, "hole_density_of_states_mass_mₑ": 0.82, "effective_density_of_valence_states_at_300_K_per_cm3": 1.9e+19, "valence_top_at": "Γ", "distance_to_the_next_valence_band_eV": 0.04}, "measured": ["Measured: electron mass 2.2 m_e."], "ground_state": {"method": "r²SCAN+rVV10", "program": "dft", "energy_above_hull_meV_per_atom": 67, "magnetic_order": "none"}, "notes_on_the_results": {"notes": ["The remaining notes are on the crystal's structure and ground state.", "The crystal's relaxation moved far from the starting structure.", "The crystal lies 67 meV per atom above another structure of this formula, a measured one (COD 1537807) in space group Pnma too but with its atoms arranged differently."]}, "run_times": {"this_property": ["r²SCAN+rVV10 single point with band energies, 6 runs (20 atoms, 40 k-points): from 17 s (bands at 28 k-points) to 67 s (bands at 320 k-points) on 16 vCPUs (AMD EPYC), summing to 4.5 min.", "BoltzTraP2, band interpolation and Boltzmann transport (20 atoms, 9 bands, 348 irreducible k-points): 10 s on 4 vCPUs (AMD EPYC).", "Together these used 72 vCPU-minutes."]}}